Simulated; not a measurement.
{"formula": "Li3MnU2Se6", "space_group": "C2/m", "property": "orbital make-up of the electronic states", "method": {"name": "r²SCAN, with Löwdin's projections of the states", "program": "our DFT code", "known_error": "In our tests on 61 crystals, our DFT code and VASP agreed within 0.05 eV on a centre and 1 point on a share nine times in ten, but another choice of orbitals often changes a share by 10 to 60% of itself, and typically moves a centre by 0.1 eV, or by 0.3 for an early metal's d and 0.7 for a metal's p."}, "notes": ["Our DFT code projects the states on free atoms' orbitals, made orthogonal by Löwdin's method, and our own script averages over energy, so counts and shares are approximate.", "A shell's centre is the mean energy of the middle 80% of its filled states, over all its element's atoms, and its marks are the means around their 10% and 90% points. Its count includes its share of the bonds, so a formally empty shell has one too.", "Energies are from the Fermi level, and states are counted down to −12 eV, or −17 for U 6d and Se 4p. A shell may have gaps between its marks, so its centre is a mean and needn't be a level. Weight in a distant band can pull a mark far out, and the centre too.", "In reality the 5f states of U are much changed by spin–orbit coupling and by correlation, which are left out, so their figures are only a rough guide.", "Densities of states are of both spins, and are converged to about 5%, except beside narrow peaks and in dips. Those at the Fermi level are averaged over about 0.1 eV, so beside a steep edge they take in its tail.", "The rest of the states lies in shells that aren't named, such as most elements' outer s, or in no orbital, as between the atoms. Most metals' empty p shells aren't projected on, so their neighbours' counts and shares take in part of that weight.", "The d shell of U is wide enough to take in part of the neighbours' states, so its weight in the filled states and at the Fermi level can be too high.", "These states are calculated without spin–orbit coupling, which would split Se 4p.", "The remaining notes are on the crystal's structure and ground state.", "A partly filled 5f shell has several states in r²SCAN, and a calculation can end in one that is up to 0.1 eV per atom above the lowest, with another gap and another ranking of the magnetic orders.", "The ground state's moments on uranium are the spins alone, without the orbital moments that spin–orbit coupling brings. The real moments on uranium, and their order, may be quite different, or they may vanish.", "r²SCAN puts the filled 5f levels of uranium too high and the empty ones too low, which can close a gap.", "The ground state's band edges weren't searched for again with spin–orbit coupling, so its gap with that may be too wide. The ground state's two gaps alone don't show whether spin–orbit coupling has inverted the bands.", "Without a U, r²SCAN can turn an insulating sulfide or selenide with moments into a metal, as r²SCAN did GaV₄S₈ in our tests, though most such metals had no gap in HSE06 either.", "r²SCAN can give a metal moments that are too large, or that the real one lacks, and can choose the wrong order."], "structure": {"cell": {"a": 7.044, "b": 12.037, "c": 6.908, "beta": 110.03}, "sites": [["Li", "2a", 0, 0, 0], ["Li", "4g", 0, 0.3359, 0], ["Mn", "2d", 0, 0.5, 0.5], ["U", "4h", 0, 0.1683, 0.5], ["Se", "4i", 0.2598, 0, 0.7473], ["Se", "8j", 0.2456, 0.3383, 0.7532]], "relaxed_in": "r²SCAN", "starting_structure": "a calculated one from the Alexandria database"}, "values": {"filled_shells": {"Mn 3d": {"electrons_per_atom": 5.3, "centre_eV": -3.89, "lower_mark_eV": -4.8, "upper_mark_eV": -2.1}, "U 6d": {"electrons_per_atom": 2.3, "centre_eV": null, "lower_mark_eV": null, "upper_mark_eV": -2.3}, "U 5f": {"electrons_per_atom": 3.0, "centre_eV": -0.91, "lower_mark_eV": -2.8, "upper_mark_eV": -0.3}, "Se 4p": {"electrons_per_atom": 4.7, "centre_eV": -3.34, "lower_mark_eV": -4.8, "upper_mark_eV": -2.0}}, "states_at_the_fermi_level_per_eV_per_atom": 0.2, "mean_states_per_eV_per_atom_in_ranges_from_the_fermi_level": {"−1.5 to 0 eV": 0.39, "−0.3 to 0 eV": 0.23, "0 to 0.3 eV": 0.24, "0 to 1.5 eV": 0.62}, "shares_at_the_fermi_level_percent": {"U 5f": 75, "Se 4p": 14, "U 6d": 5, "Mn 3d": 4, "the rest": 2}, "states_at_the_fermi_level_per_eV_per_atom_of_its_element": {"Mn 3d": 0.093, "U 6d": 0.058, "U 5f": 0.91, "Se 4p": 0.055}}, "ground_state": {"method": "r²SCAN", "program": "our DFT code", "energy_above_hull_meV_per_atom": 12, "magnetic_order": "antiferromagnetic"}, "notes_on_the_results": {"notes": ["Part of U 6d lies far down, among the s bands, which pull its lower mark down to −13.4 eV, and can pull its centre too, which comes out at −4.94 eV, so neither is given as a value.", "Within 1.5 eV of the Fermi level the density of states, per eV and atom and averaged over about 0.1 eV, is highest (1.66) at +1.35 eV. Unaveraged, it is under 0.002, as in a gap or a very light band, from about −1.30 to −0.80 eV."]}, "run_times": {"this_property": ["Our DFT code, r²SCAN single point with density of states (24 atoms, 108 k-points, 605-point k-mesh for the density of states, spin-polarised): 11 min on 16 vCPUs (Intel Xeon)."]}}